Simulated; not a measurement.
{"series": "Permittivity and gap: rutile TiO₂ with n times 1 La for Ti and 1 V for Ti, in the lowest arrangement found, stress-free", "what_changes": "the share", "about": "These values are gathered from the members' own records, and the series may have further members that aren't given here. A pair of members is compared in the methods that have both. The methods disagree on it if two put it in opposite orders, each by more than any stated margin, and it's otherwise too close to tell if one is within that margin. Signs are counted likewise. A percentage is null where the mean size is within the margin. Agreement between methods doesn't show that they're right.", "quantities": [{"quantity": "1000 over the mean static permittivity", "methods_and_checks": [{"for": ["n = 0"], "about": "DFT in VASP at 0 K, in small ordered cells, from structures that the learned potential PET-MAD proposed. Each functional has its own relaxations. A ferroelectric cell's permittivity is that of one frozen domain. So a dopant or strain that makes it more polar can lower it here, and yet raise it at room temperature, by bringing the Curie point nearer. No such permittivity has a check against measurements. Of the checks against measurements that bear on such cells, r²SCAN+rVV10 passed 1 and missed 2, as the members' records say. Undoped rutile TiO₂ is much too soft here. Its permittivity in r²SCAN+rVV10 is about 270 along a and 440 along c, against a measured 90 and 167 at room temperature, and 115 and 251 at 4 K (Samara and Peercy). So it probably turns polar too readily with strain or dopants. In PBEsol even the stress-free crystal distorts, by its vibration at (½, ½, ¼), which the real one doesn't."}, {"for": ["n = 1 in 16 formula units, Ti₁₄LaVO₃₂", "n = 1 in 8 formula units, Ti₆LaVO₁₆"], "about": "DFT in VASP at 0 K, in small ordered cells, from structures that the learned potential PET-MAD proposed. Each functional has its own relaxations. A ferroelectric cell's permittivity is that of one frozen domain. So a dopant or strain that makes it more polar can lower it here, and yet raise it at room temperature, by bringing the Curie point nearer. No such permittivity has a check against measurements. Of the checks against measurements that bear on such cells, r²SCAN+rVV10 passed 1 and missed 3, as the members' records say. It missed the check of changes with doping and alloying. A doped cell is one arrangement in one shape of cell, either of which can decide the sign of a change. Undoped rutile TiO₂ is much too soft here. Its permittivity in r²SCAN+rVV10 is about 270 along a and 440 along c, against a measured 90 and 167 at room temperature, and 115 and 251 at 4 K (Samara and Peercy). So it probably turns polar too readily with strain or dopants. In PBEsol even the stress-free crystal distorts, by its vibration at (½, ½, ¼), which the real one doesn't."}], "members": [{"member": "n = 0", "note": "Its own record lists a doubt.", "r²SCAN+rVV10": 3.1, "PBEsol": 2.1, "LDA": 4.1}, {"member": "n = 1 in 16 formula units, Ti₁₄LaVO₃₂", "note": "By formal charges, its ions' shifts give a polarisation in µC/cm² of 6.2 in r²SCAN+rVV10, 6 in PBEsol and 6.4 in the LDA. Its own record lists a doubt.", "r²SCAN+rVV10": 7.3, "PBEsol": 6.3, "LDA": 6.9}, {"member": "n = 1 in 8 formula units, Ti₆LaVO₁₆", "note": "As the cell repeats, its added La and V atoms form endless rows of sites under 4.7 Å apart. By formal charges, its ions' shifts give a polarisation in µC/cm² of 15.2 in r²SCAN+rVV10, 17.6 in PBEsol and 16.2 in the LDA. Its own record lists a doubt.", "r²SCAN+rVV10": 28.8, "PBEsol": 28.5, "LDA": 28.6}], "agreement": {"margin": 0.4, "all methods": {"on_each_member's_sign": {"agree": 3, "disagree": 0}, "on_each_pair's_order": {"agree": 3, "disagree": 0}}, "PBEsol against r²SCAN+rVV10": {"on_each_member's_sign": {"agree": 3, "disagree": 0}, "on_each_pair's_order": {"agree": 3, "disagree": 0}, "mean_difference": -0.767, "mean_absolute_difference_as_percent_of_the_mean_size": 5.9, "mean_absolute_difference_in_changes_between_members_as_percent_of_their_mean_size": 2.7}, "LDA against r²SCAN+rVV10": {"on_each_member's_sign": {"agree": 3, "disagree": 0}, "on_each_pair's_order": {"agree": 3, "disagree": 0}, "mean_difference": 0.133, "mean_absolute_difference_as_percent_of_the_mean_size": 4.1, "mean_absolute_difference_in_changes_between_members_as_percent_of_their_mean_size": 5.4}}}, {"quantity": "the permittivity between fields of ±1 MV/cm along the most polarisable axis", "methods_and_checks": [{"for": ["n = 0"], "about": "DFT in VASP at 0 K, in small ordered cells, from structures that the learned potential PET-MAD proposed. Each functional has its own relaxations. Of the checks against measurements that bear on such cells, r²SCAN+rVV10 passed none and missed 1, as the members' records say."}, {"for": ["n = 1 in 16 formula units, Ti₁₄LaVO₃₂", "n = 1 in 8 formula units, Ti₆LaVO₁₆"], "about": "DFT in VASP at 0 K, in small ordered cells, from structures that the learned potential PET-MAD proposed. Each functional has its own relaxations. Of the checks against measurements that bear on such cells, r²SCAN+rVV10 passed none and missed 1, as the members' records say. A doped cell is one arrangement in one shape of cell, either of which can decide the sign of a change."}], "members": [{"member": "n = 0", "note": "Its own record lists a doubt.", "r²SCAN+rVV10": 304.0, "PBEsol": 415.0, "LDA": 272.0}, {"member": "n = 1 in 16 formula units, Ti₁₄LaVO₃₂", "note": "Its own record lists a doubt.", "r²SCAN+rVV10": 202.0, "PBEsol": 217.0, "LDA": 234.0}, {"member": "n = 1 in 8 formula units, Ti₆LaVO₁₆", "note": "As the cell repeats, its added La and V atoms form endless rows of sites under 4.7 Å apart. Its own record lists a doubt.", "r²SCAN+rVV10": 36.3, "PBEsol": 38.8, "LDA": 41.6}], "agreement": {"margin": 8.2, "all methods": {"on_each_member's_sign": {"agree": 3, "disagree": 0}, "on_each_pair's_order": {"agree": 3, "disagree": 0}}, "PBEsol against r²SCAN+rVV10": {"on_each_member's_sign": {"agree": 3, "disagree": 0}, "on_each_pair's_order": {"agree": 3, "disagree": 0}, "mean_difference": 42.8, "mean_absolute_difference_as_percent_of_the_mean_size": 23.7, "mean_absolute_difference_in_changes_between_members_as_percent_of_their_mean_size": 40.5}, "LDA against r²SCAN+rVV10": {"on_each_member's_sign": {"agree": 3, "disagree": 0}, "on_each_pair's_order": {"agree": 3, "disagree": 0}, "mean_difference": 1.77, "mean_absolute_difference_as_percent_of_the_mean_size": 12.8, "mean_absolute_difference_in_changes_between_members_as_percent_of_their_mean_size": 23.9}}}, {"quantity": "the gap, in eV", "methods_and_checks": [{"for": ["n = 0"], "about": "DFT in VASP at 0 K, in small ordered cells, from structures that the learned potential PET-MAD proposed. Each functional has its own relaxations, but for the hybrids and any G₀W₀, which are on the r²SCAN+rVV10 structures. Of the checks against measurements that bear on such cells, HSE06 passed 1 and missed none, as the members' records say."}, {"for": ["n = 1 in 16 formula units, Ti₁₄LaVO₃₂", "n = 1 in 8 formula units, Ti₆LaVO₁₆"], "about": "DFT in VASP at 0 K, in small ordered cells, from structures that the learned potential PET-MAD proposed. Each functional has its own relaxations, but for the hybrids and any G₀W₀, which are on the r²SCAN+rVV10 structures. Of the checks against measurements that bear on such cells, HSE06 passed 1 and missed none, as the members' records say. A doped cell is one arrangement in one shape of cell, either of which can decide the sign of a change."}], "members": [{"member": "n = 0", "note": "Its own record lists a doubt.", "r²SCAN+rVV10": 2.21, "PBEsol": 1.87, "LDA": 1.84, "HSE06": 3.4, "dielectric-dependent hybrid": 3.0, "G₀W₀": 3.56}, {"member": "n = 1 in 16 formula units, Ti₁₄LaVO₃₂", "note": "Its own record lists a doubt.", "r²SCAN+rVV10": 2.13, "PBEsol": 1.85, "LDA": 1.77, "HSE06": 3.24, "dielectric-dependent hybrid": 3.01}, {"member": "n = 1 in 8 formula units, Ti₆LaVO₁₆", "note": "As the cell repeats, its added La and V atoms form endless rows of sites under 4.7 Å apart. Its own record lists a doubt.", "r²SCAN+rVV10": 2.53, "PBEsol": 2.21, "LDA": 2.13, "HSE06": 3.71, "dielectric-dependent hybrid": 3.73}], "agreement": {"margin": 0.02, "all methods": {"on_each_member's_sign": {"agree": 3, "disagree": 0}, "on_each_pair's_order": {"agree": 2, "disagree": 0, "too_close_to_tell": 1}}, "PBEsol against r²SCAN+rVV10": {"on_each_member's_sign": {"agree": 3, "disagree": 0}, "on_each_pair's_order": {"agree": 2, "disagree": 0, "too_close_to_tell": 1}, "mean_difference": -0.313, "mean_absolute_difference_as_percent_of_the_mean_size": 13.7, "mean_absolute_difference_in_changes_between_members_as_percent_of_their_mean_size": 15.0}, "LDA against r²SCAN+rVV10": {"on_each_member's_sign": {"agree": 3, "disagree": 0}, "on_each_pair's_order": {"agree": 3, "disagree": 0}, "mean_difference": -0.377, "mean_absolute_difference_as_percent_of_the_mean_size": 16.4, "mean_absolute_difference_in_changes_between_members_as_percent_of_their_mean_size": 10.0}, "HSE06 against r²SCAN+rVV10": {"on_each_member's_sign": {"agree": 3, "disagree": 0}, "on_each_pair's_order": {"agree": 3, "disagree": 0}, "mean_difference": 1.16, "mean_absolute_difference_as_percent_of_the_mean_size": 50.7, "mean_absolute_difference_in_changes_between_members_as_percent_of_their_mean_size": 20.0}, "dielectric-dependent hybrid against r²SCAN+rVV10": {"on_each_member's_sign": {"agree": 3, "disagree": 0}, "on_each_pair's_order": {"agree": 2, "disagree": 0, "too_close_to_tell": 1}, "mean_difference": 0.957, "mean_absolute_difference_as_percent_of_the_mean_size": 41.8, "mean_absolute_difference_in_changes_between_members_as_percent_of_their_mean_size": 102.5}}}]}